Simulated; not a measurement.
{"formula": "LaY3Ga4", "space_group": "P4/mmm", "property": "optical response and colour of a metal", "method": {"name": "r²SCAN", "program": "dft", "known_error": "In our tests on 21 metals, its reflectance near 633 nm missed the measured one by 4 percentage points in the median, but by 19 to 28 in copper, TiN and AuAl₂, and in an earlier test by 38 in VN."}, "notes": ["The spectrum is that of independent particles, without local fields or spin–orbit coupling. The free electrons' damping isn't calculated, but taken as 0.1 eV. The transitions between bands are smeared by 0.1 eV, and their lifetimes, which would smooth peaks and dips, are left out.", "A reflectance is a flat surface's at normal incidence, and the colour is that of its mirror reflection in daylight. They and ε are means over polarisations. The film is free-standing and has that mean ε, and the sunlight is AM1.5G. The sphere is far smaller than the wavelength, and a value for a range is a mean over photon energy.", "r²SCAN misplaces the f levels of La, so the transitions from or to them are unreliable.", "The lowest plasmon is taken as the first energy at which ε₁ rises through zero with an ε₂ under 2, or under 5 if that zero is sharp. The strongest peak of energy loss can lie far higher. Over 8 eV ε₁ often grazes zero, so the plasmon can be many eV wide, and another zero could have counted. Its energy hasn't been tested against measurement."], "values": {"unscreened_plasma_energy_of_free_electrons_eV": 4.08, "least_unscreened_plasma_energy_over_polarisations_eV": 3.91, "polarisation_of_plasmon_and_onset": "none, as they are those of the mean ε", "lowest_plasmon_eV": 13.31, "interband_onset_eV": null, "reflectance_percent": {"450 nm": 65, "550 nm": 63, "633 nm": 62, "650 nm": 62}, "permittivity_at_633_nm": {"ε1": -3.7, "ε2": 30}, "interband_ε2": {"0.5 eV": 4.3, "0.75 eV": 14, "1 eV": 31, "1.25 eV": 44, "1.5 eV": 39, "2 eV": 30, "3 eV": 12, "5 eV": 5.1}, "plasmonic_quality_−ε1/ε2_at_633_nm": 0.12, "colour_CIELAB": {"L*": 84, "a*": -1, "b*": -1, "C*": 1}, "sunlight_absorbed_by_an_opaque_piece_percent": 39, "daylight_through_a_10_nm_film_percent": 16, "width_of_hyperbolic_range_eV": 0.0, "absorption_of_a_small_sphere_in_water_um2_per_um3": {"400 to 700 nm": 13, "700 to 1350 nm": 3.2}, "mean_interband_ε2_from_800_to_2500_nm": 28}, "structure": {"cell": {"a": 5.126, "c": 7.228}, "sites": [["La", "1a", 0, 0, 0], ["Y", "1b", 0, 0, 0.5], ["Y", "1c", 0.5, 0.5, 0], ["Y", "1d", 0.5, 0.5, 0.5], ["Ga", "4i", 0, 0.5, 0.2625]], "relaxed_in": "r²SCAN", "starting_structure": "a calculated one from the Alexandria database"}, "ground_state": {"method": "r²SCAN", "program": "dft", "energy_above_hull_meV_per_atom": 115, "magnetic_order": "none"}, "notes_on_the_results": {"notes": ["The free electrons' plasma energy is 4.08 eV (4.2 across c and 3.9 along c). The mean ε₁ first rises through zero at 0.62 eV, but with an ε₂ of 14 that is too damped to count as a plasmon. The lowest zero that is sharp, or has little loss, is the plasmon at 13.31 eV.", "Up to 8 eV, the mean ε₂ of the transitions between bands has local peaks of 44 at 1.3 eV and 7.6 at 6.2 eV. It is already over 1 at 0.3 eV, the lowest energy that is looked at, so no onset is given. A clear window, in which it stays under 1 just above the plasmon, is looked for only where the plasmon lies under 5 eV.", "The absorption of a small sphere of it in water has no strong, clear peak between 0.5 and 5 eV, but rises to 101 μm² per μm³ by 5 eV. The sphere's plasmon needs ε₁ near −3.5 and a small ε₂."]}, "run_times": {"this_property": ["r²SCAN single point with independent-particle optics (8 atoms, 288 k-points, 144-point k-mesh for the optics, 132 bands, k·p interpolation between the k-points): 84 s on 4 vCPUs (AMD EPYC)."]}}